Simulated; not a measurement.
{"formula": "BaCoSn", "space_group": "P4/nmm", "property": "relaxed structure and formation energy", "method": {"name": "r²SCAN+rVV10", "program": "dft"}, "notes": ["The values with spin–orbit coupling rest on a further run, with no atom moved and the spins started along c. All the others leave it out.", "The hull is built from a list of measured and predicted phases of these elements, in the same method. Most of those were relaxed by a learned potential and then loosely by DFT, which in a few left the potential's cell as it was.", "In our tests the cohesive energies of 22 transition metals missed by 0.4 eV per atom on average, and a compound carries its elements' errors in proportion.", "The states at the Fermi level are averaged over about 0.1 eV.", "Our list of phases has no other structure of this formula, so none was compared.", "r²SCAN puts the magnetic metals Cr, Fe and Co too low in energy beside many of their compounds, so one that has been made can seem unstable, most of all where that element is among its competing phases. In our tests, the formation energies of CoSb, Co₂P, Zr₂Co, HfCo₂, FeGe, FeSi and Cr₃Si lay about 0.1 to 0.2 eV per atom above measured ones, but those of Pt's alloys with Cr or Fe (CrPt₃, FePt, FePt₃ and Fe₃Pt) lay about as far below.", "r²SCAN+rVV10 can give a metal moments that are too large, or that the real one lacks, and can choose the wrong order."], "caution": "Some of these results are doubtful; see the notes after them.", "values": {"formation_energy_eV_per_atom": -0.276, "energy_above_hull_meV_per_atom": 304, "cohesive_energy_eV_per_atom": 3.84, "band_gap_eV": 0.0, "states_at_fermi_level_per_eV_per_atom": 0.66, "unenhanced_sommerfeld_coefficient_mJ_per_K2_per_mol_of_atoms": 1.55, "density_g_per_cm3": 6.22, "volume_Å3_per_atom": 28.01, "magnetic_order": "antiferromagnetic", "kind_of_order_is_decided_in_this_method": true, "net_moment_μB_per_formula_unit": 0.0, "formation_energy_with_spin_orbit_eV_per_atom": -0.277, "band_gap_with_spin_orbit_eV": 0.0, "states_at_fermi_level_with_spin_orbit_per_eV_per_atom": 0.66, "dimensions_of_bonding": 3, "is_polar": false, "nearest_neighbours_Å": {"Co–Sn": 2.67, "Ba–Co": 3.38}, "neighbours": {"Ba": "4 Co at 3.38 Å, 6 Sn (4 at 3.54, 1 at 3.66 and 1 at 3.87 Å) and 4 Ba at 4.29 Å", "Co": "4 Sn at 2.67 Å, 4 Co at 3.34 Å and 4 Ba at 3.38 Å", "Sn": "4 Co at 2.67 Å and 6 Ba (4 at 3.54, 1 at 3.66 and 1 at 3.87 Å)"}, "lowest_mixture_of_other_formulas": [{"formula": "BaSn", "space_group": "Cmcm", "share_of_atoms": 0.667, "formation_energy_eV_per_atom": -0.87, "structure_is_from": "the Materials Project"}, {"formula": "Co", "share_of_atoms": 0.333}], "energy_above_that_mixture_meV_per_atom": 304}, "structure": {"origin_choice": 2, "cell": {"a": 4.726, "c": 7.525}, "sites": [["Ba", "2c", 0.25, 0.25, 0.3215], ["Co", "2a", 0.75, 0.25, 0], ["Sn", "2c", 0.25, 0.25, 0.8357]], "relaxed_in": "r²SCAN+rVV10", "before_relaxation": {"source": "a guess, made by putting other elements into a known structure and scaling its cell", "space_group": "P4/nmm", "origin_choice": 2, "cell": {"a": 4.132, "c": 9.847}, "sites": [["Ba", "2c", 0.25, 0.25, 0.2943], ["Co", "2a", 0.75, 0.25, 0], ["Sn", "2c", 0.25, 0.25, 0.8758]]}}, "notes_on_the_results": {"notes": ["DFT reaches this structure both by itself and after a learned potential has taken the relaxation's first steps. No distortion of lower symmetry was looked for, except any that an order of spins or orbitals brings, so the crystal may be unstable against one.", "The crystal's relaxation moved far from the starting structure.", "The crystal's strongest bonds, judged by their lengths, formed layers before its relaxation, and now form a three-dimensional network. A bond that joins them, Ba–Sn, has shortened from 5.73 to 3.87 Å.", "The formation energy is relative to bcc Ba, ferromagnetic fcc Co (lower in r²SCAN+rVV10 than its usual form) and grey Sn.", "In its magnetic order, a distortion strains the crystal by up to 0.5% and shifts atoms by up to 0.09 Å, which is averaged out in the structure that is given."], "on_the_method": {"known_error": "On compounds with a large volume per atom in our tests, it missed measured formation enthalpies by 0.06 eV per atom and volumes by 1.7% on average. Its competing phases and elements may have used any of our builds. Put on one zero, their energies agreed within 0.13 meV per atom in nine of ten, but about one magnetic run in fifty ended in another state."}}, "run_times": {"relaxation_and_ground_state": ["The learned potential PET-OMat, first guess at the structure, which DFT may not use (6 atoms): 7 s on 4 vCPUs (AMD EPYC).", "r²SCAN+rVV10 single point, 13 runs (6 atoms): from 9 s (294 k-points, light settings) to 38 s (512 k-points, spin-polarised) on 4 vCPUs (AMD EPYC), summing to 4.1 min.", "r²SCAN+rVV10 single point, 18 runs (spin-polarised): from 9 s (12 atoms, 144 k-points, light settings) to 49 s (24 atoms, 128 k-points) on 16 vCPUs, summing to 5.8 min.", "r²SCAN+rVV10 relaxation, 8 runs (spin-polarised): from 14 s (6 atoms, 216 k-points, 5 steps) to 46 s (24 atoms, 64 k-points, 5 steps) on 16 vCPUs (AMD EPYC), summing to 3.2 min.", "r²SCAN+rVV10 relaxation, 2 runs (6 atoms, spin-polarised): 14 s (96 k-points, 2 steps) and 55 s (100 k-points, 14 steps) on 4 vCPUs (AMD EPYC).", "r²SCAN+rVV10 single point with band energies (12 atoms, 256 k-points, bands at 200 k-points, spin-polarised): 61 s on 16 vCPUs (AMD EPYC).", "r²SCAN+rVV10 single point with density of states (12 atoms, 54 k-points, 432-point k-mesh for the density of states, spin-polarised): 24 s on 16 vCPUs (AMD EPYC).", "r²SCAN+rVV10+SOC single point with density of states (12 atoms, 54 k-points, 432-point k-mesh for the density of states): 81 s on 16 vCPUs (AMD EPYC).", "Together these used 3.5 vCPU-hours."]}}